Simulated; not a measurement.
{"material": "Al0.75Sc0.25N with La on 8.33% of the cation sites, as a (0001) film at +2% biaxial strain", "series": ["Wurtzites with 4 La on cation sites, in a cell of 48 formula units, as a film at +2% strain: the host changes", "Al0.75Sc0.25N with 4 X on cation sites, in a cell of 48 formula units, as a film at +2% strain: the element X changes", "Al0.75Sc0.25N with 4 La on cation sites, in a cell of 48 formula units, as a film: the strain changes", "Al0.75Sc0.25N with n La on cation sites, in a cell of 48 formula units, as a film at +2% strain: the number n changes"], "method": "Plane-wave PAW DFT in our DFT code, with static nuclei, in a neutral periodic cell of 48 formula units, Al32Sc12La4N48. Structures were searched with the learned potential PET-MAD, which also proposed the steps, and relaxed on r²SCAN+rVV10's forces at the k-point (¼, ¼, ¼). Values in r²SCAN, PBEsol and LDA are each relaxed again in that functional, on its own lattice, and HSE06's are single points on the r²SCAN+rVV10 structures. Energies, gaps and charges are taken on four k-points that include Γ, after a search for lower electronic states, which also tries spin in the main method, and in the others if the gap is narrow. A gap is between the last filled and the first empty level there, a defect's included. The smooth cutoff is centred at 570 eV, or 510 eV in HSE06. The film is a bulk cell with no surfaces, whose plane is held at this strain from the same composition's stress-free wurtzite phase (positive is tensile). Its height is free. The cations are in one fixed quasi-random arrangement. Coordinations are Hoppe's effective ones, with their weighted bond lengths. The dopants' and vacancies' sites aren't searched again in the reversed state, so it can differ in energy. Uniform reversal is a climbing elastic band on which the columns of atoms along c are held in step. The atoms are otherwise free. A barrier is its top over the starting state. That top wasn't tested for a second unstable direction, so a lower way may lie beside it. The polarisation is half the charge that a reversal moves along c, by Berry phases. Those phases, and the images' and the reversed state's energies, are at (¼, ¼, ¼). The steepest slope is the field along c at which the band's own path would run downhill throughout. Nothing is relaxed in a field, so it only estimates the intrinsic coercive field. Real films switch by nuclei and moving walls, at lower fields. The free path holds no atoms, and its barrier depends on the cell's size. It was searched with PET-MAD, on which its way between the saddles rests. The other methods have only the saddle that is highest in the main one.", "known_errors": ["The checks against measurements give mean differences, for r²SCAN+rVV10 unless another method is named. Our marks were set beforehand. A value's is in brackets, and changes between compositions or stresses have to be within 50% of their size, with 80% going the right way.", "The polarisation, against the remanent one of AlScN, AlBN, AlYN, AlGdN, GaScN and ZnMgO films: 7% off on 15 values (mark 10%); the changes are 37% off; 6 of 6 go the right way. This met our marks.", "The steepest slope of a uniform reversal's energy against its polarisation, in stress-free cells, against alloy films' coercive fields: 4.0 times as large on 9 values (mark 50%). This missed our marks. In clamped AlScN it's 6 times. Films switch by nuclei and moving walls.", "That slope's relative changes, against those of coercive fields: the changes are 39% off; 12 of 14 go the right way. This met our marks.", "Barriers have no measured values. Other dopants weren't checked, nor the effects of vacancies.", "VASP's r²SCAN+rVV10 differs by 1% on 6 barriers (of 228 meV per formula unit on average).", "In undoped crystals, on 24 barriers (of 409 meV per formula unit on average), the differences from the RPA are 3% for r²SCAN+rVV10, 4% for r²SCAN, 8% for PBEsol, 4% for LDA and 2% for HSE06.", "The free path is searched twice, the second time harder, and the lower sound one is kept. ", "Our DFT code warns that the Berry phases' mesh is coarse, but 2×2×4 k-points changed 7 polarisations by 0.2% at most.", "Another quasi-random arrangement of the dopants changed 12 uniform barriers by 4% on average, and 19 meV per formula unit at most."], "starting_state": {"r²SCAN+rVV10": {"a_A": 3.358, "c_A": 4.985, "c_over_a": 1.485, "mean_u": 0.4031, "least_and_most_buckling_of_a_column_A": [0.15, 0.62], "volume_per_cation_site_A3": 24.34, "by_element": {"Al": {"coordination": 3.9, "bond_A": 1.927, "bader_charge_e": 2.48}, "La": {"coordination": 4.2, "bond_A": 2.348, "bader_charge_e": 1.81}, "Sc": {"coordination": 4.1, "bond_A": 2.113, "bader_charge_e": 1.89}, "N": {"coordination": 3.6, "bond_A": 1.968, "bader_charge_e": -2.28}}, "mean_stress_in_the_plane_GPa": 5.4}, "gap_eV": {"r²SCAN+rVV10": 2.82, "HSE06": 3.65}}, "uniform_reversal": {"by the layered hexagonal structure": {"motion": "Each buckled layer flattens, and buckles the other way.", "barrier_meV_per_formula_unit": {"r²SCAN+rVV10": 227.4, "r²SCAN": 233.8, "PBEsol": 183.8, "LDA": 185.0, "HSE06": 223.8}, "polarisation_uC_per_cm2": {"r²SCAN+rVV10": 99.1, "r²SCAN": 99.6, "PBEsol": 96.3, "LDA": 96.9}, "steepest_slope_as_a_field_there_and_back_MV_per_cm": {"r²SCAN+rVV10": [21.5, 20.2], "r²SCAN": [21.7, 20.8], "PBEsol": [18.0, 16.8], "LDA": [18.6, 17.1]}, "reversed_state's_energy_meV_per_formula_unit": {"r²SCAN+rVV10": 25.0, "r²SCAN": 23.8, "PBEsol": 22.4, "LDA": 24.9}, "r²SCAN+rVV10": {"anions'_mean_travel_against_the_cations_A": 0.987, "effective_charge_of_an_anion_over_that_travel_e": -3.05, "images": {"charge_switched_uC_per_cm2": [0.0, 5.3, 14.3, 29.0, 50.1, 74.8, 101.4, 125.9, 149.2, 169.2, 183.3, 192.4, 198.2], "energy_meV_per_formula_unit": [0.0, 7.7, 33.5, 80.6, 145.3, 203.6, 227.1, 207.5, 157.9, 101.6, 58.3, 32.9, 25.0], "largest_force_left_eV_per_A": 0.06}}, "top": {"r²SCAN+rVV10": {"a_A": 3.358, "c_A": 4.579, "c_over_a": 1.364, "mean_u": 0.504, "least_and_most_buckling_of_a_column_A": [-0.04, 0.0], "volume_per_cation_site_A3": 22.35, "by_element": {"Al": {"coordination": 3.7, "bond_A": 1.9, "bader_charge_e": 2.5}, "La": {"coordination": 4.5, "bond_A": 2.297, "bader_charge_e": 1.75}, "Sc": {"coordination": 4.3, "bond_A": 2.073, "bader_charge_e": 1.87}, "N": {"coordination": 3.5, "bond_A": 1.941, "bader_charge_e": -2.28}}, "mean_stress_in_the_plane_GPa": -13.3}, "gap_eV": {"r²SCAN+rVV10": 1.81, "HSE06": 2.51}}}}, "lowest_free_path_found": {"search": "PET-MAD relaxed 10 paths, towards 1 reversed state. The one that was kept, by its r²SCAN+rVV10 top, began as the route by the layered hexagonal structure, taken by single columns. It has 19 high summits in PET-MAD, of which r²SCAN+rVV10 refined 1.", "barrier_meV_per_formula_unit": {"r²SCAN+rVV10": 50.4, "r²SCAN": 48.3, "PBEsol": 46.7, "LDA": 48.5, "HSE06": 47.6}, "r²SCAN+rVV10": {"barrier_eV_per_cell": 2.42, "barrier_over_the_lowest_uniform_one": 0.22, "columns_at_the_top": {"under a fifth of the way": 9, "on their way": 2, "over four fifths of the way": 13}}, "top": {"r²SCAN+rVV10": {"a_A": 3.358, "c_A": 4.998, "c_over_a": 1.488, "mean_u": 0.5212, "least_and_most_buckling_of_a_column_A": [-0.62, 0.62], "volume_per_cation_site_A3": 24.4, "by_element": {"Al": {"coordination": 3.9, "bond_A": 1.919, "bader_charge_e": 2.49}, "La": {"coordination": 4.2, "bond_A": 2.35, "bader_charge_e": 1.81}, "Sc": {"coordination": 4.0, "bond_A": 2.105, "bader_charge_e": 1.89}, "N": {"coordination": 3.6, "bond_A": 1.958, "bader_charge_e": -2.28}}, "mean_stress_in_the_plane_GPa": 3.3}, "gap_eV": {"r²SCAN+rVV10": 2.67, "HSE06": 3.53}}}, "changes": {"from": "Al0.75Sc0.25N with La on 8.33% of the cation sites, as a (0001) film at 0% biaxial strain", "the barrier to uniform reversal by the layered hexagonal structure, in meV per formula unit": {"r²SCAN+rVV10": -116.3, "r²SCAN": -113.5, "PBEsol": -112.7, "LDA": -117.4, "HSE06": -114.2, "methods_agree_on_the_sign": "yes"}, "the barrier on the lowest free path found, in meV per formula unit": {"r²SCAN+rVV10": -12.3, "r²SCAN": -10.5, "PBEsol": -15.0, "LDA": -16.8, "HSE06": -10.8, "methods_agree_on_the_sign": "yes"}, "the polarisation that reverses by the layered hexagonal structure, in μC/cm²": {"r²SCAN+rVV10": -11.5, "r²SCAN": -11.2, "PBEsol": -12.7, "LDA": -13.2, "methods_agree_on_the_sign": "yes"}}, "r²SCAN+rVV10_structure_at_the_top_by_the_layered_hexagonal_structure": {"cell_A": [[10.073, 0.0, 0.0], [0.0, 11.631, 0.0], [0.0, 0.0, 9.158]], "fractional_positions": {"Al": "0.0008 0.9992 0.9787; 0.1626 0.2439 0.0032; 0.0050 0.1553 0.2382; 0.1704 0.4073 0.2291; 0.9982 0.9961 0.4714; 0.1658 0.2430 0.4540; 0.9988 0.1426 0.7147; 0.0041 0.4937 0.9939; 0.1675 0.9259 0.2330; 0.9947 0.4955 0.4623; 0.1639 0.7542 0.4865; 0.9885 0.6759 0.7148; 0.1610 0.9179 0.7166; 0.3391 0.1709 0.2266; 0.4995 0.4116 0.2350; 0.5081 0.2476 0.4714; 0.3319 0.5002 0.9852; 0.4982 0.7603 0.9704; 0.4989 0.9279 0.2267; 0.4995 0.7619 0.4770; 0.5017 0.9221 0.7223; 0.8513 0.2318 0.9932; 0.6671 0.1630 0.2342; 0.6670 0.0011 0.4711; 0.8373 0.2339 0.4609; 0.6725 0.1530 0.7171; 0.8316 0.7630 0.9562; 0.8308 0.9325 0.2366; 0.6641 0.5056 0.4668; 0.8291 0.7617 0.4883; 0.6647 0.6863 0.7034; 0.8317 0.9233 0.7112", "La": "0.1520 0.4028 0.7311; 0.9936 0.6774 0.2274; 0.8185 0.3996 0.7278; 0.6791 0.5144 0.9708", "Sc": "0.1597 0.7500 0.9594; 0.3242 0.0016 0.9775; 0.5082 0.2497 0.9788; 0.3324 0.0006 0.4724; 0.3368 0.1632 0.7239; 0.5001 0.4179 0.7107; 0.3389 0.6721 0.2242; 0.3302 0.4991 0.4651; 0.3391 0.6757 0.7198; 0.6728 0.9961 0.9774; 0.8338 0.3992 0.2328; 0.6599 0.6828 0.2401", "N": "0.0013 0.9955 0.2361; 0.1693 0.2421 0.2295; 0.0067 0.1582 0.4619; 0.1544 0.4046 0.4623; 0.9980 0.9884 0.7168; 0.1529 0.2118 0.7305; 0.0086 0.1562 0.9945; 0.1687 0.4157 0.0034; 0.0097 0.4821 0.2418; 0.1843 0.7729 0.2270; 0.9960 0.6703 0.4899; 0.1551 0.9133 0.4773; 0.9833 0.5225 0.7189; 0.1525 0.7573 0.7234; 0.9751 0.6569 0.9576; 0.1527 0.9191 0.9743; 0.3317 0.0088 0.2295; 0.5058 0.2479 0.2304; 0.3378 0.1801 0.4723; 0.5091 0.4088 0.4706; 0.3316 0.9866 0.7231; 0.5237 0.2422 0.7251; 0.3262 0.1764 0.9833; 0.4849 0.4195 0.9816; 0.3343 0.4881 0.2326; 0.4953 0.7727 0.2345; 0.3329 0.6813 0.4779; 0.5104 0.9210 0.4725; 0.3363 0.5069 0.7223; 0.5103 0.7671 0.7151; 0.3459 0.6636 0.9756; 0.4940 0.9155 0.9794; 0.6638 0.0043 0.2287; 0.8374 0.2241 0.2441; 0.6666 0.1620 0.4694; 0.8310 0.4072 0.4672; 0.6650 0.9957 0.7234; 0.8394 0.2078 0.7143; 0.6874 0.1696 0.9843; 0.8701 0.3884 0.9987; 0.6570 0.4998 0.2449; 0.8141 0.7813 0.2359; 0.6649 0.6777 0.4751; 0.8307 0.9258 0.4791; 0.6483 0.5308 0.6974; 0.8290 0.7627 0.7100; 0.6658 0.7046 0.9679; 0.8496 0.9171 0.9728"}}, "run_times": ["one route's r²SCAN+rVV10 relaxations and elastic bands in our DFT code, with starts and steps from PET-MAD (96 atoms): 800 s on 8 vCPUs (Intel Xeon).", "a search for paths with PET-MAD, and its r²SCAN+rVV10 saddles in our DFT code, 2 runs (96 atoms): 4,169 to 4,507 s each on 16 vCPUs (Intel Xeon).", "r²SCAN+rVV10 single points in our DFT code, with a search for lower electronic states and Bader charges (96 atoms): 1,349 s on 8 vCPUs (Intel Xeon).", "the phases, bands and saddle relaxed again in r²SCAN, in our DFT code, with steps from PET-MAD (96 atoms): 1,419 s on 8 vCPUs (Intel Xeon).", "r²SCAN single points in our DFT code, with a search for lower electronic states (96 atoms): 606 s on 8 vCPUs (Intel Xeon).", "the phases, bands and saddle relaxed again in PBEsol, in our DFT code, with steps from PET-MAD (96 atoms): 482 s on 8 vCPUs (Intel Xeon).", "PBEsol single points in our DFT code, with a search for lower electronic states (96 atoms): 72 s on 8 vCPUs (Intel Xeon).", "the phases, bands and saddle relaxed again in LDA, in our DFT code, with steps from PET-MAD (96 atoms): 676 s on 8 vCPUs (Intel Xeon).", "LDA single points in our DFT code, with a search for lower electronic states (96 atoms): 67 s on 8 vCPUs (Intel Xeon).", "HSE06 single points in our DFT code, with a search for lower electronic states (96 atoms): 560 s on 16 vCPUs (AMD EPYC).", "r²SCAN+rVV10 single points in our DFT code, with a search for lower electronic states and Berry phases (96 atoms): 392 s on 8 vCPUs (AMD EPYC).", "r²SCAN single points in our DFT code, with a search for lower electronic states and Berry phases (96 atoms): 500 s on 8 vCPUs (AMD EPYC).", "PBEsol single points in our DFT code, with a search for lower electronic states and Berry phases (96 atoms): 106 s on 8 vCPUs (AMD EPYC).", "LDA single points in our DFT code, with a search for lower electronic states and Berry phases (96 atoms): 76 s on 8 vCPUs (AMD EPYC)."]}